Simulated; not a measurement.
{"formula": "HfCu2P2", "space_group": "P-3m1", "property": "Bader charges", "method": {"name": "r²SCAN, with Bader's analysis of the density", "program": "our DFT code", "known_error": "In our tests on over 100 crystals, our DFT code's and VASP's mean charges of an element differed by 0.01 e in the median, and by about 0.3 e at most, in perchlorates, where our DFT code's match a calculation with all the electrons."}, "notes": ["A Bader charge is not an oxidation state: in a salt it's usually smaller, and in an alloy it also counts how the atoms share the space.", "Our own script averages the atoms' charges, and gives any maximum of the density on a bond between two like atoms of a non-metal or metalloid to those atoms.", "Electrons between the atoms, as in an electride, count as an atom's unless the density has a maximum there.", "The values leave out spin–orbit coupling."], "structure": {"cell": {"a": 3.782, "c": 6.135}, "sites": [["Hf", "1a", 0, 0, 0], ["Cu", "2d", "1/3", "2/3", 0.3646], ["P", "2d", "1/3", "2/3", 0.7527]], "relaxed_in": "r²SCAN", "starting_structure": "a calculated one from the Materials Project"}, "values": {"mean_charges_e": {"Hf": 1.89, "Cu": 0.29, "P": -1.23}, "mean_basin_volumes_Å3": {"Hf": 13.0, "Cu": 12.1, "P": 19.4}}, "ground_state": {"method": "r²SCAN", "program": "our DFT code", "energy_above_hull_meV_per_atom": 0, "magnetic_order": "none"}, "run_times": {"this_property": ["Our DFT code, r²SCAN single point with Bader charges (5 atoms, 1,352 k-points): 13 s on 4 vCPUs (Intel Xeon)."]}}